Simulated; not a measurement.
{"formula": "NiI2", "space_group": "R-3m", "property": "the electronic and static permittivities, Born charges and optical vibrations at Γ", "method": {"name": "the dielectric response, starting from the crystal as relaxed in r²SCAN+D4", "program": "our DFT code", "run_in": "r²SCAN+D4, with HSE06's ε∞", "by_quantity": ["birefringence: HSE06, on the structure from r²SCAN+D4, of the electrons alone, at long wavelengths; in size", "electronic permittivity: HSE06, on the structure from r²SCAN+D4", "refractive index: HSE06, on the structure from r²SCAN+D4, of the electrons alone, at long wavelengths"], "in_general": "Perturbation theory gives the electronic permittivity and, except in most magnets, the Born charges. Where it can't take the ground state's functional, another stands in. Harmonic vibrations give the ions' part. Against measurements, r²SCAN's electronic permittivity was typically 5% off (HSE06's 2%), at worst 31% high or 66% low, and the top frequency 3%. Across 120 crystals, r²SCAN's static permittivity was typically 4% off below 20, and 21% above. Our DFT code gives the electrons' response and force constants. A repeat uses VASP. Our own scripts take slopes where runs give only forces or Berry phases, impose symmetry and sum rules, find the modes, and apply Gonze and Lee's formulas."}, "caution": "Some of these results are doubtful; see the notes after them.", "values": {"electronic_permittivity": "5.51 (in HSE06, on the structure from r²SCAN+D4)", "static_permittivity": 6.9, "refractive_index": "2.348 (in HSE06, on the structure from r²SCAN+D4)", "birefringence": "0.345 (in HSE06, on the structure from r²SCAN+D4)", "lowest_optical_vibration_at_Γ_in_cm⁻¹": "76 (in r²SCAN+D4)", "highest_vibration_at_Γ_without_the_longitudinal_shift_in_cm⁻¹": "177 (in r²SCAN+D4)", "highest_vibration_at_Γ_with_the_longitudinal_shift_in_cm⁻¹": 181}, "structure": {"cell": {"a": 3.939, "c": 19.931}, "sites": [["Ni", "3a", 0, 0, 0], ["I", "6c", 0, 0, 0.2565]], "relaxed_in": "r²SCAN+D4", "starting_structure": "a calculated one from the Materials Project"}, "notes_on_the_results": {"notes": ["Our DFT code calculated the vibrations at Γ and the Born charges in r²SCAN+D4, from the forces and the Berry phases with atoms moved, for the relaxed crystal, in its magnetic order. Perturbation theory here doesn't take that functional with spin, so the electronic permittivity is HSE06's, on the same structure. The field's k-mesh was a little too coarse. So the response is corrected by half of the change that PBEsol+U shows from that mesh to a converged one, since HSE06's electronic permittivity changed by about that share in our tests. Uncorrected, its mean is 5.47. In our tests HSE06's electronic permittivity was 5% below the measured one in MnO, and 7 to 25% below PBEsol+U's in four oxides.", "Electronic permittivity ε∞, with the ions held: 6.04 in the plane of a and b and 4.46 along c, with a mean of 5.51. Well below the gap and above the vibrations, the mean gives a refractive index of 2.348, and the birefringence is 0.345, with the lower index for a field along c.", "Born charges in e, as means over directions: Ni +1.57 (principal values +0.76, +1.98 and +1.98), I −0.78 (principal values −0.99, −0.99 and −0.38).", "Static permittivity, with the ions free and the cell held: 8.09 in the plane of a and b and 4.67 along c, with a mean of 6.95. Of the 1.44 that the ions add to the mean, 1.37 comes from the vibration at 148 cm⁻¹ (kinetic energy 81% Ni and 19% I). The polar vibrations' mean frequency, weighted by what each adds and taken over inverse squares, is 150 cm⁻¹.", "Optical vibrations at Γ, without the longitudinal shift, in cm⁻¹: 76 (×2), 128, 148* (×2), 177*. Those marked * are infrared-active. The lowest one's kinetic energy is 100% I, and the highest one's 81% Ni and 19% I. With the field that a long polar wave brings, the highest frequency in any direction is 181 cm⁻¹.", "For comparison, the crystal was relaxed again and calculated wholly in PBEsol, with a U of 6.2 eV on Ni, without dispersion forces. Its volume there is 0.5% smaller. That gives a mean electronic permittivity of 6.46 and a static one of 7.85, with the lowest vibration at 68 cm⁻¹."], "on_the_method": {"caveats": ["Our DFT code calculated the vibrations at Γ and the Born charges in r²SCAN+D4, from the forces and the Berry phases with atoms moved, for the relaxed crystal, in its magnetic order. Perturbation theory here doesn't take that functional with spin, so the electronic permittivity is HSE06's, on the same structure. The field's k-mesh was a little too coarse. So the response is corrected by half of the change that PBEsol+U shows from that mesh to a converged one, since HSE06's electronic permittivity changed by about that share in our tests. Uncorrected, its mean is 5.47. In our tests HSE06's electronic permittivity was 5% below the measured one in MnO, and 7 to 25% below PBEsol+U's in four oxides."]}}, "run_times": {"this_calculation": ["Our DFT code, r²SCAN+D4 finite-difference Γ-point phonons with their ground state (6 atoms, 128 k-points, spin-polarised): 42 s on 16 vCPUs (AMD EPYC).", "Our DFT code, r²SCAN+D4 single point with Berry-phase polarisation, 4 runs (6 atoms, 10×10×10 k-mesh, spin-polarised): 87 s to 4.1 min each on 16 vCPUs, summing to 8.6 min.", "Our DFT code, HSE06 single point (6 atoms, 64 k-points, spin-polarised): 44 s on 16 vCPUs (AMD EPYC).", "Our DFT code, HSE06 DFPT permittivity and Born charges with their ground state (6 atoms, 64 k-points, spin-polarised): 11 min on 32 vCPUs (AMD EPYC).", "Our DFT code, PBEsol+U single point, 2 runs (6 atoms, spin-polarised): 8 s (64 k-points) and 8 s (256 k-points) on 4 vCPUs (AMD EPYC).", "Our DFT code, PBEsol+U single point with band energies, 8 runs (6 atoms, 256 k-points, spin-polarised): from 11 s (bands at 26 k-points) to 29 s (bands at 53 k-points) on 4 vCPUs, summing to 2.3 min.", "Our DFT code, PBEsol+U DFPT permittivity and Born charges with their ground state (6 atoms, 64 k-points, spin-polarised): 1.7 min on 4 vCPUs (AMD EPYC).", "Our DFT code, PBEsol+U DFPT permittivity and Born charges with their ground state (6 atoms, 128 k-points, 128-point k-mesh for the field's response in a reduced basis, spin-polarised): 2.0 min on 16 vCPUs (Intel Xeon).", "Our DFT code, PBEsol+U relaxation, 2 runs (6 atoms, spin-polarised): 17 s (64 k-points, 7 steps) and 25 s (256 k-points, 4 steps) on 4 vCPUs (AMD EPYC).", "Our DFT code, PBEsol+U DFPT Γ-point phonons, permittivity and Born charges with their ground state (6 atoms, 128 k-points, 128-point k-mesh for the field's response in a reduced basis, spin-polarised): 6.0 min on 16 vCPUs (AMD EPYC).", "Together these used 11 vCPU-hours."]}}